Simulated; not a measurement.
{"title": "A matched pair for the selective deposition of Al₂O₃: AlEt₃, with no inhibitor, on Mo(110) and on SiO₂", "precursor": "AlEt₃ [triethylaluminium]", "series": ["Selective deposition: AlEt₃ [triethylaluminium], with no inhibitor, on two surfaces. The first is each member in turn, and the second is amorphous SiO₂ with 4.1 OH per nm²", "Selective deposition: each precursor, with no inhibitor, on two surfaces. The first is bare Mo(110), and the second is amorphous SiO₂ with 4.1 OH per nm²"], "method": "Plane-wave PAW DFT, on periodic slabs. Learned potentials quenched any glass and proposed the poses and paths, and r²SCAN+rVV10 refined the lowest, so it gives the structures, bond lengths and charges. The other functionals' energies are single points on those structures, with hybrids only where the slab has a gap. A lower pose or path may exist, and only a few sorts of first reaction were searched.", "known_errors": "Such calculations failed our test of whether they predict a measured selectivity. A kinetic rule, which we fixed beforehand, turned their energies into a call of growth on one surface, on the other, or with no selectivity. It was right for 22 of 50 published cases (44%), where always saying “no selectivity” is right for 25. Of the 25 selective cases it got 6 and had 3 backwards, and it called 9 of the other 25 selective. Where all the functionals agreed it was right for 19 of 38. On 24 further cases it got 11, as does that same guess. This tests the slabs, the energies and that rule together, and says nothing of any one energy's accuracy. The simpler comparisons of rates that are given here weren't tested themselves, and neither they nor the methods' agreement should be read as a forecast of whether or where a film grows. Each surface is one small, ideal patch, which is taken to stay as it is. A rate is that of the most reactive site that was found, however scarce, so a face with few such sites can seem as reactive as one with many. Steps, grain boundaries, dirt, later reactions, the precursor's decomposition in the gas and the growth of nuclei are left out, so a ratio of first steps' rates isn't a film's selectivity. This method's transition states missed our check against measurements: r²SCAN+rVV10 put 18 of 19, mostly of small molecules on silicon and metals, lower against the gas than experiments do, and was off by 0.38 eV on average (76% of their mean size, or 3.7 decades in a rate at 250 °C), and rev-vdW-DF2 by 0.30 eV (59%). A second check judged r²SCAN+rVV10's mean errors by pass marks that we fixed beforehand. Its measurements are mostly of small molecules, and its desorptions mostly of weakly bound ones, near 200 K. The 55 free-energy barriers to desorption from metals were 22% off, mostly too high, which passes, but is no better than guessing one value for all (rev-vdW-DF2 was 30% off, mostly too low, and misses). Without Au and Ag r²SCAN+rVV10's error is 32%, which would miss. The 31 on bare oxides and graphite were 18% off, which passes (rev-vdW-DF2 was 29% off, and misses). The 20 prefactors of desorption were 1.5 decades off, mostly too high, which only just passes, but is no better than guessing one value for all. The 16 free-energy barriers to a first reaction on metals were 26% off, mostly too low, which misses (rev-vdW-DF2 was 26% off, mostly too low, and misses). The 14 free-energy barriers to a layer's decomposition on metals were 51% off, mostly too high, which misses, and is no better than guessing one value for all (rev-vdW-DF2 was 50% off, and misses). The worst was four times too high, in a perfect layer that left its fragments no free site, and 3 more layers gave no value. The 10 chances that a precursor reacts at a collision were 4.2 decades off, too high in 8, which misses, and is no better than guessing one value for all (rev-vdW-DF2 was 4.0 decades off, too high in 8, and misses). About half of those references are our estimates from the dose that saturates a face, whereas the calculation is for its best site. The 12 chances that H₂ or CH₄ reacts at a collision with a metal were 1.6 decades off, too high in 12, which passes (rev-vdW-DF2 was 1.0 decades off, too high in 10, and passes). The 43 full layers' densities were 27% off, which misses. On metals the outcome was right for 42 of 43 molecules that react on heating, and 18 of 27 that leave whole, which misses. Another 5 of its slowest cases hadn't ended. No rate was checked for a precursor of Mo, Ru or Hf, on a native oxide, or for any precursor on a layer. The SiO₂ slab isn't in its lowest form. The values here count from the slab as it was prepared, unless they say otherwise.", "definitions": "Energies are electronic ones, in eV, with no zero-point term. A binding energy, a top and a reaction energy count from the surface and the molecule apart, and are negative where they lie lower. A reaction's top is its highest saddle, or what stands in for one, and its products may lie higher still. Its barrier is that top above the whole molecule's bound state, as it's given. No barrier was searched between that state and the gas or a path's start, so the desorption barrier is taken as the binding's size. A reaction's values are those of the site where its path was followed, and its product may lie lower at another. A table of the fastest reaction's rates takes each method's own fastest at each temperature. A star marks what is bound to the surface, and ·H a molecule or ligand that has taken up a hydrogen.", "rates": {"about": "Rates are by transition-state theory, from each named method's energies on r²SCAN+rVV10's structures, with a value for each temperature. The spread is the range of the methods' logarithms. rev-vdW-DF2 and optB88-vdW are close kin, so their agreement shows little. Gases are ideal, with their translation, rigid rotation, symmetry number and spin. Calculated vibrations are r²SCAN+rVV10's harmonic ones, of the whole molecule and of the surface's light atoms that it engages. A small imaginary one counts as real, and any under 50 cm⁻¹ is raised to that. Estimated vibrations come from a rule of ours, which turns a gas's rigid motions into soft vibrations and is fitted to calculated ones, so their prefactors are only typical ones. On 919 calculated states, most of them outside that fit, it misses the free energy's thermal part by 12% on average (about 13-fold in a rate at 280 °C), and by far more with bulky ligands, so it's shifted to match a like calculated state where there is one. Every site is taken to cover 0.2 nm², to match the calculated one, to ignore its neighbours and to trap each molecule that strikes it while it's empty. Desorption follows from that by detailed balance. “At once” marks a constant over kT/h, about 10¹³ s⁻¹, where this theory fails and no spread is given. A reaction's rate is how fast an unreacted site is converted for good, if that were its only reaction. A product can fall back until its by-product leaves, or until a further step uses it up, which is assumed to take a second. Only the time that a site spends unreacted is counted, so a rate can exceed that step's. An H atom that splits off an arriving molecule on a metal is assumed not to return. The rate includes the wait for a molecule, so it can't exceed the collisions, and methods that all reach that limit may still differ on the barrier. Tunnelling, other conformers and a weakly bound molecule's free gliding are left out, so the spread isn't the whole error. These are single steps on an ideal face, and not rates of growth.", "celsius": [150, 250, 350], "pressures_Pa": {"precursor": 10}}, "surfaces": {"Mo(110)": {"is": "bare Mo(110)", "work_function_eV": {"r²SCAN+rVV10": 4.74}}, "SiO₂": {"is": "amorphous SiO₂ with 4.1 OH per nm²", "note": "This is one patch of 1.5 nm² of one glass, whose sites differ from each other and from other patches'. It has strained small rings, and hollows about 5 Å deep.", "slab's_band_edges_from_the_vacuum_eV": {"r²SCAN+rVV10": {"highest_filled": -8.15, "lowest_empty": -1.93}, "HSE06-D3(BJ)": {"highest_filled": -9.09, "lowest_empty": -1.75}}}}, "precursor_on_the_clean_surfaces": {"Mo(110)": {"cell": "1.12 nm², 64 atoms before the gas, 3×3 k-points and 510 eV", "whole_molecule": {"held_by": "3 bonds between its Al and the face's Mo and 3 bonds between its C and the face's Mo", "shortest_distances_Å": {"its Al to the face's Mo": 2.69, "its C to the face's Mo": 2.57}, "its_most_stretched_bond": "C–H, by 4%", "binding_energy_eV": {"r²SCAN+rVV10": -2.61, "rev-vdW-DF2": -2.26, "optB88-vdW": -2.19, "spread": "0.42 eV (16%)"}, "vibrations": "calculated", "desorption": {"log10_prefactor_per_second_at_250_C": 19.9, "log10_rate_constant_per_second": {"r²SCAN+rVV10": [-11.4, -5.4, -1.4], "rev-vdW-DF2": [-7.3, -2.1, 1.4], "optB88-vdW": [-6.5, -1.4, 2.0], "spread": [4.9, 4.0, 3.4]}}}, "fastest_reaction_by_r²SCAN+rVV10_at_250_C": {"equation": "AlEt₃ → C₆H₁₄Al* + H*, by C–H scission", "doubts": ["Some of these results are doubtful; see the notes after them."], "sort": "scission of one of its C–H bonds", "lengths_at_its_top_Å": {"C–H, parting": 1.66}, "bader_charge_of_the_gas's_atoms_at_its_end_e": -1.01, "barrier_eV": {"r²SCAN+rVV10": 0.43, "rev-vdW-DF2": 0.41, "optB88-vdW": 0.46, "spread": "0.05 eV (12%)"}, "top_eV": {"r²SCAN+rVV10": -2.17, "rev-vdW-DF2": -1.85, "optB88-vdW": -1.73, "spread": "0.44 eV (20%)"}, "reaction_energy_eV": {"r²SCAN+rVV10": -3.57, "rev-vdW-DF2": -3.16, "optB88-vdW": -2.99, "spread": "0.58 eV (16%)"}, "vibrations": "calculated and estimated", "log10_prefactor_per_second_at_250_C": 13.0, "notes_on_the_results": {"doubts": ["Another proposed path, which might be lower, came to nothing in DFT.", "Its reaction energy is that of a lower form of the product, to which no way was calculated."]}}, "log10_rate_of_the_fastest_reaction_per_site_per_second": {"r²SCAN+rVV10": [4.4, 4.3, 4.3], "rev-vdW-DF2": [4.4, 4.3, 4.3], "optB88-vdW": [4.4, 4.3, 4.3], "spread": [0.0, 0.0, 0.0]}, "other_reactions": [{"equation": "AlEt₃ → AlEt₂* + Et*", "r²SCAN+rVV10": {"top_eV": -2.5, "reaction_energy_eV": -3.09}}]}, "SiO₂": {"cell": "1.45 nm², 101 atoms before the gas, 1×1 k-points and 540 eV", "whole_molecule": {"held_by": "1 bond between its Al and the face's O", "shortest_distances_Å": {"its Al to the face's O": 1.97}, "bader_charge_of_the_bound_molecule_e": 0.06, "binding_energy_eV": {"r²SCAN+rVV10": -1.25, "rev-vdW-DF2": -1.03, "optB88-vdW": -1.23, "HSE06-D3(BJ)": -1.24, "ωB97M-V": -1.19, "spread": "0.22 eV (18%)"}, "vibrations": "calculated", "desorption": {"log10_prefactor_per_second_at_250_C": 19.8, "log10_rate_constant_per_second": {"r²SCAN+rVV10": [6.0, 8.6, 10.4], "rev-vdW-DF2": [8.5, 10.7, 12.1], "optB88-vdW": [6.2, 8.8, 10.6], "HSE06-D3(BJ)": [6.1, 8.7, 10.5], "ωB97M-V": [6.7, 9.2, 10.9], "spread": [2.5, 2.1, 1.7]}}}, "fastest_reaction_by_r²SCAN+rVV10_at_250_C": {"equation": "O–H* + AlEt₃ → O–AlEt₂* + C₂H₆", "sort": "exchange of its Et with the face's O–H", "lengths_at_its_top_Å": {"O–H, parting": 1.13, "Al–C, parting": 2.09, "H–C, forming": 1.54, "Al–O, forming": 2.93}, "barrier_eV": {"r²SCAN+rVV10": 0.23, "rev-vdW-DF2": 0.15, "optB88-vdW": 0.12, "HSE06-D3(BJ)": 0.23, "ωB97M-V": 0.31, "spread": "0.19 eV (83%)"}, "top_eV": {"r²SCAN+rVV10": -1.02, "rev-vdW-DF2": -0.88, "optB88-vdW": -1.11, "HSE06-D3(BJ)": -1.01, "ωB97M-V": -0.88, "spread": "0.23 eV (23%)"}, "reaction_energy_with_the_by_product_in_the_gas_eV": {"r²SCAN+rVV10": -2.68, "rev-vdW-DF2": -2.56, "optB88-vdW": -2.77, "HSE06-D3(BJ)": -2.71, "ωB97M-V": -2.66, "spread": "0.21 eV (8%)"}, "the_same_with_the_product_settled_to_a_lower_form_which_the_rates_do_not_use_eV": {"r²SCAN+rVV10": -2.95, "rev-vdW-DF2": -2.71, "optB88-vdW": -2.92, "HSE06-D3(BJ)": -2.88, "ωB97M-V": -2.91, "spread": "0.24 eV (8%)"}, "desorption_barrier_of_the_by_product_eV": {"r²SCAN+rVV10": 0.27, "rev-vdW-DF2": 0.23, "optB88-vdW": 0.3, "HSE06-D3(BJ)": 0.27, "ωB97M-V": 0.26, "spread": "0.07 eV (26%)"}, "vibrations": "calculated", "log10_prefactor_per_second_at_250_C": 13.3}, "log10_rate_of_the_fastest_reaction_per_site_per_second": {"r²SCAN+rVV10": [4.4, 4.3, 4.3], "rev-vdW-DF2": [4.4, 4.3, 4.2], "optB88-vdW": [4.4, 4.3, 4.3], "HSE06-D3(BJ)": [4.4, 4.3, 4.3], "ωB97M-V": [4.4, 4.3, 4.2], "spread": [0.0, 0.0, 0.1]}}}, "comparison": {"about": "These are calculated steps on ideal slabs, and no forecast of whether or where a film grows, even where the methods agree. A rule that we built on such steps called 22 of 50 published cases of selective deposition rightly (44%), where always saying “no selectivity” gets 25. What follows comes from the same states as the rates above. The precursor's uptake is how often an empty site gains it for at least a second. Where the bound molecule stays that long, every collision is assumed to count, less any that a calculated saddle before that state turns back. Otherwise it's the collisions times the chance of its likeliest reaction that leaves its central atom there. It has a range where a product can fall back or carry that atom off, or where the whole molecule, if it ignored its neighbours, would fill most sites but leaves within a second, as the further step that uses that state up takes a second or no time. Where r²SCAN+rVV10 has a by-product leave within that second, its calculated exit is the further step, and gives no range.", "log10_of_the_precursor's_uptake_on_Mo(110)_over_that_on_SiO₂": {"r²SCAN+rVV10": [0.0, 0.0, 0.0], "rev-vdW-DF2": [0.0, 0.0, 0.1], "optB88-vdW": [0.0, 0.0, 0.0], "spread": [0.0, 0.0, 0.1]}, "at_250_C": "By r²SCAN+rVV10, on Mo(110) the precursor binds by 2.6 eV and stays, and is assumed to be taken up at every collision, which is an upper limit, as any barrier on its way in is left out. On SiO₂ the precursor is taken up by reacting (O–H* + AlEt₃ → O–AlEt₂* + C₂H₆), at about 10^4 s⁻¹. Its calculated uptake is within tenfold on the two by all 3 methods. It's over 1 s⁻¹ on both by all 3 methods."}, "run_times": {"about": "Measured hours of all the calculations that this pair draws on, most of which other records share. A card is a GPU.", "programs": ["dft", "dft", "PET-MAD-S 1.6.0", "simple-dftd3 1.7"], "r²SCAN+rVV10": {"core_hours": 384.11}, "rev-vdW-DF2": {"core_hours": 35.12}, "optB88-vdW": {"core_hours": 40.3}, "HSE06-D3(BJ)": {"core_hours": 8.05}, "ωB97M-V": {"core_hours": 35.53, "card_hours": 0.01}, "searches, and other runs": {"core_hours": 82.94, "card_hours": 0.04}}}